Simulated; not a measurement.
{"subject": "A step of wet etching: the Si–N bond of Si(CH₃)(OH)₂–NHSiH₃, attacked in water by H₃PO₄ with H₃O⁺, with 3 further water molecules", "context": "The cluster is a free molecule that stands for one site of SiCN, with no lattice to hold it. The etchant is met in hot phosphoric acid. Clusters and etchants are crossed systematically, so this needn't be a workable etch, and one step's rate isn't a film's etch rate.", "cluster_smiles": "C[Si:1](O)(O)[NH:2][SiH3]", "etchant_smiles": "[OH:3]P(O)(O)=O.[OH3+]", "numbered_atoms": "1 is the centre, 2 leaves it, and 3 or an atom like it attacks. Protons on N, O, S and halogens are free to move, so the names are of the starting forms.", "total_charge": 1, "method": {"search": "A learned potential (OrbMol-v2), with a correction for the solvent that we fitted to DFT, searched at random for the complexes, intermediates and saddles, with protons passing directly or by way of the other molecules. It kept only paths on which the named etchant breaks the named bond, though a water may bind the centre too, and which leave the cluster's other bonds whole. So an attack by another of the molecules, on another bond or on a capping group may be faster. Most of that search ran on a quicker network that we taught to copy the potential, which then refined the lowest. All structures are closed shells, so no path by way of radicals, or of the solid's own electrons and holes, was searched.", "structures_and_vibrations": "B3LYP-D4 in PySCF, in a C-PCM continuum of water with SMD's radii (but at least 2 Å for metals), then converged the lowest candidates, followed each saddle downhill to both its ends by relaxations in short steps, and gave the vibrations, by differences of its forces. Its basis is def2-SVP on H to F, and def2-TZVP on heavier atoms without the main groups' f functions, with diffuse functions on N, chalcogens and halogens. Every structure, vibration and energy here is from DFT or beyond. ", "energies": "Final energies are single points by PySCF, in the def2-TZVPD basis with density fitting, in SMD's continuum of water at 25 °C, with SMD18's radii for Br and I and at least 2 Å for each metal. Elements past Kr have def2's scalar-relativistic core potentials, and there is no other relativity, no spin–orbit coupling and no counterpoise correction. The second continuum is C-PCM, with 1.2 times the van der Waals radii (1.32 Å for H, and at least 2.4 Å for metals) and no surface tensions. The values in a vacuum are on the same structures. There most ions with two or more negative charges don't bind their last electrons, which only the basis holds in. CCSD(T) is a composite estimate of its basis limit in a vacuum, with ωB97M-V's solvation energy added: Hartree–Fock in quadruple zeta, MP2's correlation extrapolated from triple and quadruple zeta (both by PySCF), and Psi4's DLPNO-CCSD(T) less its local MP2 in triple zeta, with its normal cut-offs, but for a tight one on pairs and looser ones on triples. The bases are jun-cc-pV(n+d)Z for H, B to F and Al to Cl, cc-pwCVnZ for the d block, and aug-cc-pwCVnZ less its highest diffuse shell for the heavier p block, with core potentials from Cu on. The d block's outer cores and the heavier p block's d shells are correlated, and other cores are frozen. On 14 small reactions of ours, the local approximation was 0.014 eV (0.6% of their mean size) from canonical CCSD(T) on average, and at most 0.04 eV (3%), and bound every complex a little too weakly.", "charges_and_bond_orders": "Charges, Wiberg's bond orders (both in intrinsic atomic orbitals) and frontier levels are ωB97M-V's in SMD. Atoms are numbered by their lines in that point's own structure, and angles are in degrees.", "free_energies": "A free energy adds to each method's energy the zero-point and thermal terms of a rigid rotor and harmonic oscillator, with Grimme's free-rotor entropy for soft modes, at 1 mol/L. Each state is the lowest arrangement that was found for it, with no symmetry number or entropy of conformers, so values are for one bond. Changes of conformer and of hydrogen bonds, the moves of protons away from an intermediate's centre or within the reactants' and products' complexes, and a metal's uptake of water are all taken to be fast.", "barriers_and_rates": "The barrier is the largest rise in free energy along the path, from the separate reactants, their complex, or any intermediate that is reached before that rise's top. B3LYP-D4, with estimated thermal terms, judges which minima off the path are so reached. But where such a minimum seemed deep enough to raise the barrier, and its way in lay within about 30 kJ/mol of that top, ωB97M-V at 25 °C settles it for all methods. Every method's barrier is along the path that is lowest by ωB97M-V, which needn't be its own lowest. Rates are Eyring's, with no tunnelling or recrossing. The continuum is that of pure water at 25 °C at every temperature, which is a rough stand-in for a hot or concentrated bath, and its own entropy is counted in the energy. Bringing molecules together costs a gas's entropy here, so a barrier from the separate reactants probably grows too fast with temperature, by roughly 15 kJ/mol in 100 K, and these rates give no reliable activation energy."}, "known_errors": "These calculations missed their check against measurements, in every method. On 31 measured rates of molecules in water, ωB97M-V's barriers are 13 kJ/mol (17%) off on average, which is over a hundredfold in rate. It orders 49 of 53 clearly different pairs of molecules' rates rightly, but its differences are about as far off as the measured ones are large. Against 19 etch rates of Si, Ge and their compounds, each taken as one site's barrier, it's 27 kJ/mol (30%) off, and orders only 16 of 21 clear pairs rightly, so it doesn't predict selectivities. Its 22 activation energies are 30 kJ/mol (51%) too low on average. No molecule tested an oxidation, fluoride's attack on Si, or any bond of Si or Ge but Si–O, and nothing tested HfO₂, ZrO₂, a low-k film or any III–V compound but AlN. For Si–N bonds, ωB97M-V's barriers are 38 kJ/mol (40%) too low on average against six etch rates of silicon nitride, and they wrongly make it faster than silica in dilute HF. In our own tests, three new searches in place of the one, with an earlier and less thorough way of following them up, moved 102 barriers by 4 kJ/mol (6%) on average, 13 of them by over 10, and by at most 26. Converging and vibrating the structures again in a triple-zeta basis on every atom moved 21 smaller cases' barriers by 1.2 kJ/mol (1.4%) on average, and by at most 4. The forces leave out the grid's response. Adding it, on a finer grid, moved 34 structures' free energies by 0.3 kJ/mol on average (0.4% of a typical barrier), and by at most 3.", "separate_reactants": {"about": "The zero of every level is the cluster alone at 1 mol/L, and the etchant together with its waters at 1 mol/L, each in the continuum. That leaves out the coming together of H₃PO₄ and H₃O⁺ from a dilute bath, whose free energy is +10 kJ/mol by ωB97M-V at 1 mol/L, from three waters round each. The etchant's waters are arranged as in a further search, for forms with fewer hydrogen bonds, whose softer vibrations lower the free energy. ", "cluster": {"centre": "Si2", "centre's_charge": 1.8, "centre's_neighbours": [{"atoms": "Si2–N5", "group": "NH(Si), which leaves", "length_ang": 1.716, "bond_order": 0.78, "charge": -1.21, "hydrogen_bonds_accepted": 0}, {"atoms": "Si2–C1", "group": "CH₃", "length_ang": 1.847, "bond_order": 0.8, "charge": -0.94, "angle_from_the_leaving_atom": 115}, {"atoms": "Si2–O3", "group": "OH", "length_ang": 1.658, "bond_order": 0.73, "charge": -0.91, "hydrogen_bonds_accepted": 0, "angle_from_the_leaving_atom": 102}, {"atoms": "Si2–O4", "group": "OH", "length_ang": 1.66, "bond_order": 0.74, "charge": -0.91, "hydrogen_bonds_accepted": 0, "angle_from_the_leaving_atom": 112}], "highest_filled_eV": -9.726, "lowest_empty_eV": 0.77, "imaginary_modes_counted_as_real_per_cm": ["8i"]}, "etchant_with_its_waters": {"molecules": "H₄PO₄⁺ + 4 H₂O", "highest_filled_eV": -12.009, "imaginary_modes_counted_as_real_per_cm": ["22i"]}}, "mechanism": "associative: the centre takes a new group, and the bond breaks afterwards", "lowest_path_found": [{"point": "the reactants' complex", "molecules": "Si₂CH₁₀NO₂⁺ + H₃PO₄ + 4 H₂O", "free_energy_at_25_C_kJ_per_mol": {"ωB97M-V": 13.4, "PBE0-D3(BJ)": 1.9, "r²SCAN-D4": 6.0, "LC-ωPBE-D3(BJ)": 12.7, "ωB97M-V in C-PCM": 21.6}, "energy_without_thermal_terms_by_ωB97M-V_kJ_per_mol": -87.8, "centre": "Si2", "centre's_charge": 1.8, "centre's_neighbours": [{"atoms": "Si2–N5", "group": "NH₂(Si), which leaves", "length_ang": 1.867, "bond_order": 0.53, "charge": -0.95, "hydrogen_bonds_accepted": 0}, {"atoms": "Si2–C1", "group": "CH₃", "length_ang": 1.826, "bond_order": 0.87, "charge": -0.92, "angle_from_the_leaving_atom": 107}, {"atoms": "Si2–O3", "group": "OH", "length_ang": 1.621, "bond_order": 0.82, "charge": -0.91, "hydrogen_bonds_accepted": 0, "angle_from_the_leaving_atom": 104}, {"atoms": "Si2–O4", "group": "OH", "length_ang": 1.629, "bond_order": 0.81, "charge": -0.89, "hydrogen_bonds_accepted": 1, "angle_from_the_leaving_atom": 105}]}, {"point": "saddle 1", "what": "Between the two ends of its descents, Si2–O11 forms.", "unstable_mode_per_cm": "74i", "that_mode_mostly_changes": ["Si2–O11"], "free_energy_at_25_C_kJ_per_mol": {"ωB97M-V": 47.9, "PBE0-D3(BJ)": 42.1, "r²SCAN-D4": 42.2, "LC-ωPBE-D3(BJ)": 49.0, "ωB97M-V in C-PCM": 58.8}, "energy_without_thermal_terms_by_ωB97M-V_kJ_per_mol": -58.6, "centre": "Si2", "centre's_charge": 1.77, "centre's_neighbours": [{"atoms": "Si2–N5", "group": "NH₂(Si), which leaves", "length_ang": 1.882, "bond_order": 0.53, "charge": -0.93, "hydrogen_bonds_accepted": 0}, {"atoms": "Si2–C1", "group": "CH₃", "length_ang": 1.841, "bond_order": 0.84, "charge": -0.92, "angle_from_the_leaving_atom": 104}, {"atoms": "Si2–O3", "group": "OH", "length_ang": 1.633, "bond_order": 0.8, "charge": -0.88, "hydrogen_bonds_accepted": 1, "angle_from_the_leaving_atom": 96}, {"atoms": "Si2–O4", "group": "OH", "length_ang": 1.654, "bond_order": 0.74, "charge": -0.87, "hydrogen_bonds_accepted": 1, "angle_from_the_leaving_atom": 94}, {"atoms": "Si2–O11", "group": "O(P)", "length_ang": 2.513, "bond_order": 0.15, "charge": -1.05, "hydrogen_bonds_accepted": 0, "angle_from_the_leaving_atom": 170}]}, {"point": "intermediate 1", "what": "an adduct", "molecules": "Si₂CH₁₂PNO₆ + H₃O⁺ + 3 H₂O", "free_energy_at_25_C_kJ_per_mol": {"ωB97M-V": 18.3, "PBE0-D3(BJ)": 12.8, "r²SCAN-D4": 12.5, "LC-ωPBE-D3(BJ)": 17.7, "ωB97M-V in C-PCM": 23.6}, "energy_without_thermal_terms_by_ωB97M-V_kJ_per_mol": -93.5, "centre": "Si2", "centre's_charge": 1.75, "centre's_neighbours": [{"atoms": "Si2–N5", "group": "NH₂(Si), which leaves", "length_ang": 2.075, "bond_order": 0.37, "charge": -0.94, "hydrogen_bonds_accepted": 0}, {"atoms": "Si2–C1", "group": "CH₃", "length_ang": 1.862, "bond_order": 0.81, "charge": -0.91, "angle_from_the_leaving_atom": 92}, {"atoms": "Si2–O3", "group": "OH", "length_ang": 1.676, "bond_order": 0.71, "charge": -0.87, "hydrogen_bonds_accepted": 1, "angle_from_the_leaving_atom": 83}, {"atoms": "Si2–O4", "group": "OH", "length_ang": 1.68, "bond_order": 0.7, "charge": -0.86, "hydrogen_bonds_accepted": 1, "angle_from_the_leaving_atom": 89}, {"atoms": "Si2–O11", "group": "O(P)", "length_ang": 1.805, "bond_order": 0.5, "charge": -0.97, "hydrogen_bonds_accepted": 0, "angle_from_the_leaving_atom": 176}]}, {"point": "saddle 2", "what": "Between the two ends of its descents, Si2–N5 breaks.", "unstable_mode_per_cm": "73i", "that_mode_mostly_changes": ["Si2–N5"], "free_energy_at_25_C_kJ_per_mol": {"ωB97M-V": 17.4, "PBE0-D3(BJ)": 15.0, "r²SCAN-D4": 13.4, "LC-ωPBE-D3(BJ)": 21.9, "ωB97M-V in C-PCM": 21.3}, "energy_without_thermal_terms_by_ωB97M-V_kJ_per_mol": -83.7, "note": "By ωB97M-V, with the thermal terms, it lies under a neighbouring minimum, and so is no barrier from that side.", "centre": "Si2", "centre's_charge": 1.8, "centre's_neighbours": [{"atoms": "Si2–N5", "group": "NH₂(Si), which leaves", "length_ang": 2.676, "bond_order": 0.13, "charge": -1.0, "hydrogen_bonds_accepted": 0}, {"atoms": "Si2–C1", "group": "CH₃", "length_ang": 1.841, "bond_order": 0.84, "charge": -0.92, "angle_from_the_leaving_atom": 84}, {"atoms": "Si2–O3", "group": "OH", "length_ang": 1.656, "bond_order": 0.73, "charge": -0.87, "hydrogen_bonds_accepted": 1, "angle_from_the_leaving_atom": 77}, {"atoms": "Si2–O4", "group": "OH", "length_ang": 1.656, "bond_order": 0.73, "charge": -0.86, "hydrogen_bonds_accepted": 1, "angle_from_the_leaving_atom": 81}, {"atoms": "Si2–O11", "group": "O(P)", "length_ang": 1.716, "bond_order": 0.6, "charge": -0.96, "hydrogen_bonds_accepted": 0, "angle_from_the_leaving_atom": 175}]}, {"point": "the products' complex", "molecules": "SiCH₇PO₆ + SiH₆N⁺ + 4 H₂O", "free_energy_at_25_C_kJ_per_mol": {"ωB97M-V": -45.9, "PBE0-D3(BJ)": -51.6, "r²SCAN-D4": -49.8, "LC-ωPBE-D3(BJ)": -45.9, "ωB97M-V in C-PCM": -41.3}, "energy_without_thermal_terms_by_ωB97M-V_kJ_per_mol": -140.1, "centre": "Si2", "centre's_charge": 1.83, "centre's_neighbours": [{"atoms": "Si2–N5", "group": "NH₃(Si), which leaves", "length_ang": 4.332, "bond_order": 0, "charge": -0.79, "hydrogen_bonds_accepted": 0}, {"atoms": "Si2–C1", "group": "CH₃", "length_ang": 1.832, "bond_order": 0.83, "charge": -0.93}, {"atoms": "Si2–O3", "group": "OH", "length_ang": 1.643, "bond_order": 0.76, "charge": -0.9, "hydrogen_bonds_accepted": 1}, {"atoms": "Si2–O4", "group": "OH", "length_ang": 1.632, "bond_order": 0.79, "charge": -0.9, "hydrogen_bonds_accepted": 1}, {"atoms": "Si2–O11", "group": "O(P)", "length_ang": 1.68, "bond_order": 0.63, "charge": -0.97, "hydrogen_bonds_accepted": 0}], "imaginary_modes_counted_as_real_per_cm": ["22i"]}], "barrier": {"at_25_C_kJ_per_mol": {"ωB97M-V": 47.9, "PBE0-D3(BJ)": 42.1, "r²SCAN-D4": 42.2, "LC-ωPBE-D3(BJ)": 49.0, "ωB97M-V in C-PCM": 58.8}, "range_over_the_methods_kJ_per_mol": 16.7, "that_range_as_percent_of_ωB97M-V's_barrier": 35, "by_ωB97M-V_it_runs": "from the separate reactants to saddle 1", "its_parts_by_ωB97M-V_kJ_per_mol": {"energy_in_a_vacuum": -45.6, "the_continuum": -13.0, "zero_point_energy": 33.2, "thermal_enthalpy": -11.6, "minus_T_times_entropy": 84.9}, "the_same_rise_by_the_structures'_B3LYP-D4_kJ_per_mol": 36.7}, "rates": [{"celsius": 25, "barrier_by_ωB97M-V_kJ_per_mol": 47.9, "log10_of_the_rate_per_second_with_1_mol_per_L_of_etchant_with_its_parts_together": {"ωB97M-V": 4.4, "PBE0-D3(BJ)": 5.4, "r²SCAN-D4": 5.4, "LC-ωPBE-D3(BJ)": 4.2, "ωB97M-V in C-PCM": 2.5}}, {"celsius": 80, "barrier_by_ωB97M-V_kJ_per_mol": 62.7, "log10_of_the_rate_per_second_with_1_mol_per_L_of_etchant_with_its_parts_together": {"ωB97M-V": 3.6, "PBE0-D3(BJ)": 4.4, "r²SCAN-D4": 4.4, "LC-ωPBE-D3(BJ)": 3.4, "ωB97M-V in C-PCM": 2.0}}, {"celsius": 160, "barrier_by_ωB97M-V_kJ_per_mol": 84.3, "log10_of_the_rate_per_second_with_1_mol_per_L_of_etchant_with_its_parts_together": {"ωB97M-V": 2.8, "PBE0-D3(BJ)": 3.5, "r²SCAN-D4": 3.5, "LC-ωPBE-D3(BJ)": 2.7, "ωB97M-V in C-PCM": 1.5}}], "net_reaction": {"about": "That bond's reaction with the neutral reagent, between separate molecules in the continuum with no explicit water, each at 1 mol/L but for water, which is pure. Against eight measured equilibria, ωB97M-V's net reactions are 28 kJ/mol (109%) too favourable for the four in which HF replaces a borate's OH, and 6 (47%) off on average for the rest.", "smiles": "C[Si](O)(O)N[SiH3] + O=P(O)(O)O >> C[Si](O)(O)OP(=O)(O)O + N[SiH3]", "free_energy_at_25_C_kJ_per_mol": {"ωB97M-V": -37.4, "PBE0-D3(BJ)": -35.6, "r²SCAN-D4": -38.9, "LC-ωPBE-D3(BJ)": -35.6, "CCSD(T)": -37.2, "ωB97M-V in C-PCM": -42.9}, "energy_without_thermal_terms_by_ωB97M-V_kJ_per_mol": -43.7}, "starts_in_the_search": 10803, "series": ["Si(OH)₂R–NHSiH₃, in which what changes is the group R on the centre", "Si(CH₃)(OH)₂–NHSiH₃ with each etchant"], "structures_ang": {"the separate cluster": ["C -0.008 -0.549 2.143", "Si 0.574 -0.243 0.418", "O 1.085 1.316 0.178", "O 1.817 -1.319 0.195", "N -0.629 -0.401 -0.797", "Si -1.190 0.758 -1.954", "H 0.818 -0.447 2.865", "H -0.801 0.164 2.418", "H -0.417 -1.569 2.237", "H 1.729 1.692 0.794", "H 2.208 -1.370 -0.691", "H -1.064 -1.321 -0.870", "H -2.268 0.112 -2.743", "H -0.120 1.199 -2.888", "H -1.734 1.979 -1.305"], "the reactants' complex": ["C -1.800 -3.586 0.013", "Si -0.694 -2.142 0.186", "O 0.842 -2.452 -0.231", "O -0.864 -1.396 1.624", "N -1.241 -0.875 -1.071", "Si -0.693 -1.111 -2.812", "O -1.442 2.340 1.832", "P -0.012 2.005 1.323", "O 0.774 3.329 1.562", "O -0.162 1.785 -0.239", "O 0.602 0.800 1.973", "O 2.534 -0.523 0.520", "O 2.161 1.394 -1.345", "O -2.996 0.329 2.189", "O 2.886 3.595 0.140", "H -1.724 -4.017 -0.997", "H -2.846 -3.292 0.192", "H -1.524 -4.361 0.745", "H 1.555 -1.800 0.020", "H -0.276 -0.615 1.836", "H -2.270 -0.805 -1.043", "H -1.550 -0.228 -3.625", "H -0.902 -2.538 -3.115", "H 0.724 -0.716 -2.846", "H -2.080 1.546 1.970", "H 1.632 3.465 1.007", "H 0.714 1.640 -0.736", "H -0.921 0.067 -0.759", "H 3.367 -0.733 0.970", "H 1.978 -0.029 1.171", "H 2.207 1.129 -2.276", "H 2.459 0.619 -0.806", "H -3.691 0.282 1.514", "H -2.400 -0.431 2.003", "H 2.758 2.892 -0.538", "H 2.898 4.433 -0.350"], "saddle 1": ["C -0.261 -2.524 -2.020", "Si 0.325 -1.041 -1.098", "O 0.413 -1.122 0.532", "O 0.089 0.450 -1.773", "N 2.183 -1.032 -1.396", "Si 2.775 -0.558 -3.070", "O -4.195 -0.650 0.760", "P -2.683 -0.186 0.539", "O -2.820 1.402 0.581", "O -1.904 -0.688 1.735", "O -2.138 -0.643 -0.786", "O 0.671 2.133 2.434", "O 2.317 0.229 1.960", "O -1.159 0.936 3.701", "O -0.398 2.535 0.083", "H 0.583 -3.164 -2.319", "H -0.941 -3.114 -1.389", "H -0.806 -2.222 -2.926", "H -0.425 -1.040 1.073", "H -0.850 0.607 -1.977", "H 2.554 -1.961 -1.147", "H 1.808 -1.129 -4.025", "H 2.809 0.913 -3.090", "H 4.117 -1.155 -3.211", "H -4.797 -0.442 0.025", "H -1.968 1.878 0.385", "H 2.618 -0.401 -0.706", "H 1.691 -0.380 1.498", "H -0.098 1.691 2.984", "H 0.290 2.341 1.520", "H 1.378 1.400 2.292", "H 2.622 -0.250 2.746", "H -1.897 1.504 3.970", "H -1.523 0.324 3.001", "H -0.356 3.429 -0.291", "H -0.023 1.932 -0.596"], "intermediate 1": ["C -0.539 -2.220 -2.236", "Si 0.013 -0.806 -1.158", "O 0.503 -1.015 0.431", "O 0.194 0.723 -1.828", "N 2.011 -1.190 -1.564", "Si 2.698 -2.648 -0.753", "O -3.894 -0.815 0.467", "P -2.513 -0.047 0.533", "O -2.915 1.472 0.446", "O -1.835 -0.429 1.810", "O -1.685 -0.386 -0.714", "O 0.569 2.682 1.778", "O 2.291 0.859 1.293", "O -0.954 1.518 3.443", "O -0.813 2.799 -0.437", "H -0.982 -3.007 -1.605", "H -1.334 -1.859 -2.908", "H 0.252 -2.674 -2.850", "H -0.207 -0.936 1.106", "H 1.025 0.946 -2.270", "H 2.567 -0.372 -1.284", "H 3.221 -2.225 0.559", "H 1.632 -3.659 -0.627", "H 3.793 -3.168 -1.603", "H -4.444 -0.636 -0.317", "H -2.175 2.066 0.107", "H 2.126 -1.254 -2.582", "H 1.707 0.101 1.040", "H -0.074 2.256 2.473", "H 0.051 2.794 0.916", "H 1.303 1.977 1.598", "H 2.777 0.567 2.079", "H -1.702 2.056 3.744", "H -1.347 0.786 2.899", "H -0.896 3.625 -0.939", "H -0.424 2.118 -1.049"], "saddle 2": ["C -0.540 -2.212 -2.253", "Si -0.279 -0.790 -1.114", "O 0.369 -1.052 0.388", "O 0.116 0.675 -1.778", "N 2.312 -1.229 -1.620", "Si 2.888 -2.643 -0.760", "O -4.075 -0.678 0.559", "P -2.669 0.028 0.588", "O -2.987 1.556 0.454", "O -1.949 -0.368 1.830", "O -1.894 -0.391 -0.694", "O 0.600 2.646 1.758", "O 2.249 0.792 1.164", "O -0.916 1.525 3.458", "O -0.858 2.832 -0.416", "H -0.746 -3.120 -1.664", "H -1.431 -2.002 -2.867", "H 0.306 -2.412 -2.921", "H -0.282 -0.966 1.119", "H 0.997 0.779 -2.164", "H 2.819 -0.378 -1.360", "H 3.158 -2.251 0.640", "H 1.852 -3.700 -0.812", "H 4.137 -3.199 -1.347", "H -4.648 -0.472 -0.202", "H -2.220 2.124 0.123", "H 2.359 -1.308 -2.639", "H 1.651 0.047 0.911", "H -0.037 2.237 2.468", "H 0.056 2.791 0.919", "H 1.300 1.919 1.538", "H 2.762 0.471 1.921", "H -1.627 2.095 3.792", "H -1.364 0.822 2.921", "H -0.940 3.666 -0.906", "H -0.470 2.164 -1.036"], "the products' complex": ["C -2.116 -0.988 -1.546", "Si -1.127 0.390 -0.854", "O 0.067 0.935 -1.843", "O -2.079 1.645 -0.426", "N 2.095 -2.379 -0.004", "Si 0.895 -3.751 0.131", "O 1.479 -0.715 2.141", "P 0.375 0.234 1.848", "O 0.839 1.727 1.675", "O -0.685 0.269 2.990", "O -0.369 -0.185 0.531", "O 2.150 2.223 -0.472", "O -2.983 1.190 2.263", "O 1.764 -1.042 -2.531", "O -0.921 3.769 0.693", "H -1.458 -1.821 -1.838", "H -2.672 -0.655 -2.437", "H -2.837 -1.360 -0.801", "H 0.686 0.240 -2.193", "H -1.671 2.493 -0.089", "H 3.070 -2.703 0.040", "H -0.436 -3.125 0.140", "H 1.119 -4.605 -1.050", "H 1.216 -4.435 1.397", "H 1.961 -1.695 0.785", "H -2.858 1.387 1.310", "H -0.339 3.238 1.271", "H 1.459 1.918 -1.102", "H 1.445 1.931 0.871", "H 1.996 -1.853 -0.904", "H -1.597 0.668 2.747", "H -3.206 2.041 2.672", "H 1.420 -1.658 -3.199", "H 2.612 -0.730 -2.887", "H 2.236 3.178 -0.622", "H -1.531 4.224 1.294"]}, "run_times": ["search by a learned potential (OrbMol-v2) plus a model of solvation (36 atoms): 1,479 s on 32 vCPUs (AMD EPYC).", "convergence of saddles, with the descents to their ends, by B3LYP-D4 in C-PCM water, in PySCF, 2 runs (36 atoms): 1,707 to 1,892 s each on 16 vCPUs (AMD EPYC).", "relaxation of the lowest candidates by B3LYP-D4 in C-PCM water, in PySCF, 3 runs (36 atoms): 655 to 839 s each on 16 vCPUs (AMD EPYC).", "vibrations by B3LYP-D4 in C-PCM water, in PySCF, 5 runs (36 atoms): 1,369 to 1,719 s each on 32 vCPUs (AMD EPYC, Intel Xeon).", "def2-TZVPD single points in PySCF, in four functionals in SMD water, and in ωB97M-V also in C-PCM and a vacuum, 5 runs (36 atoms): 1,407 to 1,739 s each on 8 vCPUs (AMD EPYC, Intel Xeon).", "search by a learned potential (OrbMol-v2) plus a model of solvation, 4 runs (15 to 21 atoms): 89 to 1,065 s each on 16 vCPUs (AMD EPYC, Intel Xeon).", "relaxation of the lowest candidates by B3LYP-D4 in C-PCM water, in PySCF, 3 runs (7 to 15 atoms): 19 to 168 s each on 4 vCPUs (AMD EPYC).", "vibrations by B3LYP-D4 in C-PCM water, in PySCF, 4 runs (15 to 21 atoms): 146 to 357 s each on 16 vCPUs (AMD EPYC, Intel Xeon).", "relaxation of the lowest candidates by B3LYP-D4 in C-PCM water, in PySCF, 3 runs (16 to 21 atoms): 169 to 338 s each on 8 vCPUs (AMD EPYC).", "def2-TZVPD single points in PySCF, in four functionals in SMD water, and in ωB97M-V also in C-PCM and a vacuum, 6 runs (7 to 21 atoms): 45 to 501 s each on 4 vCPUs (AMD EPYC, Intel Xeon).", "search by a learned potential (OrbMol-v2) plus a model of solvation, 2 runs (7 to 8 atoms): 22 to 161 s each on 4 vCPUs (AMD EPYC).", "vibrations by B3LYP-D4 in C-PCM water, in PySCF, 2 runs (7 to 8 atoms): 32 to 79 s each on 4 vCPUs (AMD EPYC)."]}